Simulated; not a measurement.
{"formula": "LaIn(AsO4)2", "space_group": "I-4", "property": "Raman spectrum", "method": {"name": "harmonic modes at Γ, from force constants, Born charges and Raman tensors by perturbation theory in r²SCAN, with Placzek's formula for a powder's areas at 532 nm and 300 K, off resonance", "program": "The DFT code, with our own scripts for the modes, their symmetries and their areas", "known_error": "In our tests on 40 insulators, half of 110 measured Raman lines were met within 1.4%, and nine in ten within 7%; the line of largest area was the one that is measured strongest in 8 of 10 crystals (whose spectra we took from memory), and no efficiency was set against a measured one."}, "notes": ["Strongest means of largest area. Widths aren't calculated, and a narrow line may stand taller.", "Only a few kinds of bond are examined in naming a mode's motion, so it may also stretch others.", "Stability away from Γ wasn't calculated.", "The remaining notes are on the crystal's structure and ground state.", "The gap in r²SCAN is typically 20 to 30% too narrow, by our tests."], "caution": "Some of these results are doubtful; see the notes after them.", "values": {"lines_allowed_by_symmetry": 24, "strongest_line_cm-1": 813, "strongest_line_percent_of_area": 28, "strongest_line_efficiency_1e-9_per_cm_per_sr": 160, "total_efficiency_1e-9_per_cm_per_sr": 580, "lines": [{"frequency_cm-1": 108, "symmetry": "B", "area_percent_of_strongest": 6, "kinetic_energy_and_motion": "In 68%, As 19%; stretches In–O"}, {"frequency_cm-1": 112, "symmetry": "E", "area_percent_of_strongest": 8, "kinetic_energy_and_motion": "O 39%, La 33%, In 15%"}, {"frequency_cm-1": 117, "symmetry": "E", "area_percent_of_strongest": 3, "kinetic_energy_and_motion": "In 46%, O 33%, La 15%"}, {"frequency_cm-1": 134, "symmetry": "B", "area_percent_of_strongest": 2, "kinetic_energy_and_motion": "As 45%, La 34%, O 15%"}, {"frequency_cm-1": 195, "symmetry": "E", "area_percent_of_strongest": 8, "kinetic_energy_and_motion": "O 43%, As 39%; shifts AsO₄ groups"}, {"frequency_cm-1": 213, "symmetry": "B", "area_percent_of_strongest": 5, "kinetic_energy_and_motion": "As 41%, La 38%, O 19%; shifts AsO₄ groups"}, {"frequency_cm-1": 237, "symmetry": "A", "area_percent_of_strongest": 4, "kinetic_energy_and_motion": "O 100%; turns AsO₄ groups"}, {"frequency_cm-1": 248, "symmetry": "E", "area_percent_of_strongest": 4, "kinetic_energy_and_motion": "O 62%, As 20%"}, {"frequency_cm-1": 281, "symmetry": "A", "area_percent_of_strongest": 1, "kinetic_energy_and_motion": "O 100%; turns AsO₄ groups"}, {"frequency_cm-1": 301, "symmetry": "B", "area_percent_of_strongest": "<1", "kinetic_energy_and_motion": "O 83%, As 16%; bends AsO₄ groups"}, {"frequency_cm-1": 309, "symmetry": "E", "area_percent_of_strongest": 4, "kinetic_energy_and_motion": "O 72%, As 23%"}, {"frequency_cm-1": 351, "symmetry": "A", "area_percent_of_strongest": 69, "kinetic_energy_and_motion": "O 100%; bends AsO₄ groups"}, {"frequency_cm-1": 382, "symmetry": "B", "area_percent_of_strongest": 19, "kinetic_energy_and_motion": "O 97%; bends AsO₄ groups"}, {"frequency_cm-1": 402, "symmetry": "E", "area_percent_of_strongest": "<1", "kinetic_energy_and_motion": "O 77%, As 22%; bends AsO₄ groups"}, {"frequency_cm-1": 439, "symmetry": "E", "area_percent_of_strongest": 28, "kinetic_energy_and_motion": "O 88%; bends AsO₄ groups"}, {"frequency_cm-1": 454, "symmetry": "B", "area_percent_of_strongest": 8, "kinetic_energy_and_motion": "O 92%; bends AsO₄ groups"}, {"frequency_cm-1": 491, "symmetry": "A", "area_percent_of_strongest": 8, "kinetic_energy_and_motion": "O 100%; bends AsO₄ groups"}, {"frequency_cm-1": 496, "symmetry": "B", "area_percent_of_strongest": 3, "kinetic_energy_and_motion": "O 91%; bends AsO₄ groups"}, {"frequency_cm-1": 722, "symmetry": "B", "area_percent_of_strongest": 2, "kinetic_energy_and_motion": "O 86%; stretches As–O antisymmetrically"}, {"frequency_cm-1": 754, "symmetry": "E", "area_percent_of_strongest": 8, "kinetic_energy_and_motion": "O 80%, As 20%; stretches As–O antisymmetrically"}, {"frequency_cm-1": 776, "symmetry": "E", "area_percent_of_strongest": 32, "kinetic_energy_and_motion": "O 82%, As 18%; stretches As–O antisymmetrically"}, {"frequency_cm-1": 780, "symmetry": "B", "area_percent_of_strongest": 17, "kinetic_energy_and_motion": "O 80%, As 19%; stretches As–O antisymmetrically"}, {"frequency_cm-1": 801, "symmetry": "A", "area_percent_of_strongest": 15, "kinetic_energy_and_motion": "O 100%; stretches As–O symmetrically"}, {"frequency_cm-1": 813, "symmetry": "A", "area_percent_of_strongest": 100, "kinetic_energy_and_motion": "O 100%; stretches As–O symmetrically"}], "optical_modes_by_where_symmetry_allows_them": {"Raman": "6A", "Raman and infrared": "9B + 9E"}, "mean_electronic_permittivity": 4.02}, "structure": {"cell": {"a": 5.015, "c": 11.577}, "sites": [["La", "2a", 0, 0, 0], ["In", "2c", 0, 0.5, 0.25], ["As", "2b", 0, 0, 0.5], ["As", "2d", 0, 0.5, 0.75], ["O", "8g", 0.1339, 0.2489, 0.4194], ["O", "8g", 0.1581, 0.7505, 0.8223]], "relaxed_in": "r²SCAN", "starting_structure": "a calculated one from the Alexandria database"}, "ground_state": {"method": "r²SCAN", "program": "dft", "energy_above_hull_meV_per_atom": 67, "magnetic_order": "none"}, "notes_on_the_results": {"notes": ["The line at 351 cm⁻¹ is 69% as strong as the strongest, so the calculation's error could make them change places.", "In the vibration at 813 cm⁻¹, with the largest move of an atom taken as 0.1 Å, the first-order changes of length include +0.05 to +0.10 Å for As–O (1.70 to 1.71 Å long), −0.07 to −0.03 Å for In–O (2.28 to 2.43 Å long, and changing most at 2.43) and −0.05 to −0.03 Å for La–O (2.41 to 2.53 Å long, and changing most at 2.41).", "For the three strongest lines, the sites with at least 15% of the kinetic energy are: O1 (80%) and O2 (20%) in the A line at 813 cm⁻¹; O2 (67%) and O1 (33%) in the A line at 351 cm⁻¹; O2 (55%) and O1 (26%) in the E line at 776 cm⁻¹. An element's sites are numbered in the structure's order.", "With a least direct gap of only 2.66 eV in r²SCAN, the Raman strengths are rough, and in our test a gap of 1.2 eV gave ZnO the wrong strongest line. They grow fast as a gap narrows, so any error in the gap shows in them, and a laser of 2.33 eV that is near the real gap, or above it, gives other strengths, by resonance.", "Polar modes are given at their transverse frequencies, with only the Raman area that is scattered within about 15 cm⁻¹ of those. Their longitudinal and oblique waves scatter at other frequencies, up to 868 cm⁻¹, and are left out of the lines, the total and the shares."]}, "run_times": {"this_property": ["r²SCAN DFPT Γ-point phonons, permittivity and Born charges with their ground state (12 atoms, 128 k-points, further k-points of its own for the field's response): 54 s on 16 vCPUs (Intel Xeon).", "r²SCAN DFPT Raman tensors and χ⁽²⁾ with their ground state (12 atoms, 5×5×5 k-mesh, further k-points of its own for the field's response): 1.8 min on 16 vCPUs (Intel Xeon).", "Together these used 43 vCPU-minutes."]}}